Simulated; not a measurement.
{"formula": "CaZnSn", "space_group": "P6_3/mmc", "property": "Seebeck coefficient against doping and temperature", "of": {"carriers": "electrons"}, "method": {"name": "Boltzmann equation at a constant relaxation time, on HSE06's bands with spin–orbit coupling, as our own script fitted them to its levels and r²SCAN's", "program": "The DFT code and BoltzTraP2 26.3.1", "known_error": "In our tests on five undoped semimetals at 300 K, it had the wrong sign in two, and missed the measured coefficients by 8 to 79 μV/K, while it gave another, Fe₂VAl, a false gap of about 1 eV. In later tests with the DFT code on ScAs and WSi₂, whose bands overlap by over 1 eV, it had the right signs, and missed their small coefficients by up to 7 μV/K. Our only test on a doped crystal whose bands overlap by over 0.1 eV in r²SCAN was Cu₃SbSe₄, which is really a semiconductor, and there it missed measured coefficients by up to 370 μV/K. Our checks add no k-points between the lines that a note describes, so a value can occasionally be off by several times what they show, above all where many bands cross near an edge, as in a supercell."}, "notes": ["Each mass is that of one parabolic band with as many electrons and the same conductivity or Seebeck coefficient. Those are of the electrons alone, and count the undoped crystal's own among them.", "The values without an axis are for grains of all orientations side by side.", "While one sign of carrier conducts, the coefficient depends on how the relaxation time changes with energy, and not on its length. The second set of values has scattering in proportion to the density of states, which in doped crystals missed measurements by more, nearly always falling short, and sometimes had the wrong sign. Among undoped semimetals it had the measured sign in CoSi, NbP, NbAs, TaAs and ScAs, but on r²SCAN's bands not in Fe₂VAl.", "Doping only moves the Fermi level in the static crystal's bands, which is crude at 10²¹ per cm³. Phonon drag and polarons are left out, and whether the crystal can be so doped or so heated isn't calculated.", "The remaining notes are on the crystal's structure and ground state.", "A real form can lie above another if it is made at high pressure or temperature. DFT can also misrank two forms, as r²SCAN puts rutile above anatase, and hcp Co above bcc."], "caution": "Some of these results are doubtful; see the notes after them.", "structure": {"cell": {"a": 4.538, "c": 8.436}, "sites": [["Ca", "2a", 0, 0, 0], ["Zn", "2c", "1/3", "2/3", 0.25], ["Sn", "2d", "1/3", "2/3", 0.75]], "relaxed_in": "r²SCAN", "starting_structure": "a calculated one from the Materials Project"}, "values": {"net_doping_per_cm3": [1e+18, 1e+19, 1e+20, 1e+21], "seebeck_coefficient_microvolt_per_K": {"300 K": [-33, -34, -38, -46], "600 K": [-56, -58, -69, -82], "900 K": [-65, -66, -81, -106]}, "seebeck_coefficient_with_scattering_by_density_of_states_microvolt_per_K": {"300 K": [10, 9, 10, 4], "600 K": [41, 41, 38, 18], "900 K": [44, 44, 46, 27]}, "seebeck_coefficient_by_axis_microvolt_per_K": {"a": {"300 K": [-35, -35, -38, -37], "600 K": [-54, -55, -64, -66], "900 K": [-59, -60, -72, -87]}, "c": {"300 K": [-18, -19, -37, -94], "600 K": [-74, -77, -110, -153], "900 K": [-106, -110, -142, -177]}}, "conductivity_over_relaxation_time_1e18_per_ohm_m_s": {"300 K": [36, 37, 43, 100], "600 K": [38, 39, 44, 99], "900 K": [43, 43, 47, 97]}, "conductivity_over_relaxation_time_by_axis_1e18_per_ohm_m_s": {"a": {"300 K": [49, 50, 59, 130], "600 K": [52, 52, 59, 120], "900 K": [56, 56, 61, 120]}, "c": {"300 K": [9.5, 9.6, 11, 47], "600 K": [12, 12, 14, 54], "900 K": [17, 17, 19, 60]}}, "undoped_seebeck_coefficient_microvolt_per_K": {"300 K": -33, "600 K": -56, "900 K": -64}, "undoped_seebeck_coefficient_with_scattering_by_density_of_states_microvolt_per_K": {"300 K": 10, "600 K": 41, "900 K": 44}, "undoped_seebeck_coefficient_by_axis_microvolt_per_K": {"a": {"300 K": -35, "600 K": -54, "900 K": -58}, "c": {"300 K": -17, "600 K": -73, "900 K": -105}}, "undoped_conductivity_over_relaxation_time_1e18_per_ohm_m_s": {"300 K": 36, "600 K": 38, "900 K": 43}, "undoped_conductivity_over_relaxation_time_by_axis_1e18_per_ohm_m_s": {"a": {"300 K": 49, "600 K": 52, "900 K": 56}, "c": {"300 K": 9.5, "600 K": 12, "900 K": 17}}, "undoped_carriers_of_each_sign_per_cm3": {"300 K": 1.3e+20, "600 K": 1.5e+20, "900 K": 2e+20}, "fermi_level_above_the_conduction_band_bottom_eV": {"300 K": [0.1, 0.11, 0.14, 0.28], "600 K": [0.08, 0.08, 0.11, 0.26], "900 K": [0.05, 0.05, 0.08, 0.24]}, "conductivity_mass_in_electron_masses": {"300 K": [0.21, 0.21, 0.22, 0.32], "600 K": [0.24, 0.24, 0.25, 0.34], "900 K": [0.28, 0.29, 0.29, 0.36]}, "seebeck_mass_in_electron_masses": {"300 K": [0.87, 0.88, 0.94, 1.8], "600 K": [1.1, 1.1, 1.2, 1.8], "900 K": [1.4, 1.4, 1.4, 1.8]}, "highest_power_factor_over_relaxation_time_1e10_W_per_m_K2_s": {"300 K": 21, "600 K": 66, "900 K": 110}, "doping_at_that_power_factor_per_cm3": {"300 K": 1e+21, "600 K": 1e+21, "900 K": 1e+21}, "seebeck_coefficient_at_that_power_factor_microvolt_per_K": {"300 K": -46, "600 K": -82, "900 K": -106}, "overlap_of_these_bands_eV": 0.61}, "ground_state": {"method": "r²SCAN", "program": "dft", "energy_above_hull_meV_per_atom": 24, "magnetic_order": "none"}, "notes_on_the_results": {"notes": ["The bands are r²SCAN's, corrected by a fit to HSE06's own levels at 41 k-points. Near the edges the fit misses a point that is left out of it by about 6 meV, on average.", "The bands have an overlap of 0.61 eV, against an overlap of 0.67 eV in r²SCAN with spin–orbit coupling. A narrow gap or an overlap can change much with the method, and these results with it.", "Within 0.3 eV of their bottom, the conduction bands have minima at M (3 valleys) and at a point near k = (0.5, 0, 0.35) (6 valleys, 0.24 eV higher). Here k is in the reciprocal axes of the conventional cell. Valleys with a barrier of under 15 meV between them count as one. Where two bands cross, the interpolation can make the crossing look like a valley.", "The sums count the calculated bands' states within 1.2 eV of the band edges, with BoltzTraP2's limit on the Fermi function's argument (fd._FD_XMAX) set to 60. For the second set, our script finds the mean squared velocity at each energy in bins of 0.005 meV, on up to eight randomly shifted k-meshes.", "BoltzTraP2 interpolated the bands from 3,224 k-points that symmetry leaves distinct, and misses further points near the edges by about 3 meV. The crystal's lattice planes lie up to 8.4 Å apart, so each k-point near a band edge was put on a line of 20 across the zone, at right angles to those planes. As a check, the sums were repeated with lines of half as many, and with a Fourier series that is smoother from one line to the next, and on a coarser mesh of the interpolated bands, each time with other random shifts. That changes the given tables of Seebeck coefficients and conductivities by 3% or less, with a coefficient's size taken as at least 86 μV/K and at most 500.", "If the real crystal has a gap, even HSE06 may leave it too narrow or closed, since the structure was relaxed without one, which can move the bonds that set it.", "The undoped crystal's own electrons and holes change the coefficient by 10 μV/K or more up to 10²⁰ per cm³ at 300 K, up to 10²¹ at 600 K and up to 10²¹ at 900 K, and the second set's often at heavier doping and lower temperature too. Those values hang on the overlap, and on giving electrons and holes the same relaxation time.", "The undoped values hang on the overlap, and the coefficient above all on the assumption that electrons and holes have the same relaxation time. At 300, 600 and 900 K the two sets disagree even in its sign, so the bands alone don't settle it.", "The highest power factor is sought among the dopings of 10¹⁷ to 10²¹ per cm³ that give the coefficient the carriers' own sign, and leave the Fermi level within 0.5 eV of the overlap. At 300, 600 and 900 K it is still rising at one of those limits. At 300 and 600 K its coefficient is under 100 μV/K in size, so the carriers' own conduction of heat would leave a poor thermoelectric.", "The remaining notes are on the crystal's structure and ground state.", "The crystal lies 24 meV per atom above another structure of this formula, a measured one (COD 1527393) in space group P6_3mc."]}, "run_times": {"this_property": ["r²SCAN+SOC single point with band energies, 10 runs (6 atoms, 405 k-points): from 9 s (bands at 8 k-points) to 31 s (bands at 178 k-points) on 16 vCPUs (AMD EPYC), summing to 2.8 min.", "Gaussian-process model of a hybrid's correction to the bands, 3 runs: 2 s each on 4 vCPUs (AMD EPYC), summing to 6 s.", "HSE06+SOC single point with band energies, 2 runs (6 atoms, 48 k-points, light settings): 82 s (bands at 15 k-points) and 1.8 min (bands at 18 k-points) on 16 vCPUs (AMD EPYC).", "r²SCAN+SOC single point with band energies, 15 runs (6 atoms, 405 k-points): from 18 s to 1.7 min (both of those: bands at 172 k-points) on 16 vCPUs (Intel Xeon), summing to 15 min.", "BoltzTraP2, band interpolation and Boltzmann transport, 2 runs (6 atoms, 9 bands, 3,224 irreducible k-points): 3.4 to 4.8 min each on 16 vCPUs.", "BoltzTraP2, band interpolation and Boltzmann transport, 2 runs (6 atoms, 9 bands): 2.1 min (3,224 irreducible k-points) and 3.5 min (2,669 irreducible k-points) on 4 vCPUs (AMD EPYC).", "BoltzTraP2, band interpolation and search for valleys (6 atoms, 9 bands, 659 irreducible k-points): 42 s on 4 vCPUs (AMD EPYC).", "Together these used 8.2 vCPU-hours."]}}